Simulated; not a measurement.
{"formula": "Ca4MgAu", "space_group": "F-43m", "property": "Raman spectrum", "method": {"name": "harmonic modes at Γ, from force constants by perturbation theory in r²SCAN", "program": "The DFT code, with our own scripts for the modes and their symmetries", "known_error": "In our tests on 8 metals, half of 23 measured Raman lines were met within 2.1%, but three were 13 to 15% off."}, "notes": ["The lines' areas aren't calculated.", "The k-points can move a metal's low modes far: in our tests a denser mesh raised one by half in one metal, and made a large imaginary one real in another.", "The values leave out spin–orbit coupling."], "caution": "Some of these results are doubtful; see the notes after them.", "structure": {"cell": {"a": 14.633}, "sites": [["Ca", "16e", 0.0969, 0.0969, 0.0969], ["Ca", "24f", 0.3094, 0, 0], ["Ca", "24g", 0.5556, 0.25, 0.25], ["Mg", "16e", 0.3273, 0.3273, 0.3273], ["Au", "16e", 0.8902, 0.8902, 0.8902]], "relaxed_in": "r²SCAN", "starting_structure": "a calculated one from the Materials Cloud three-dimensional crystals database, as copied in the data set Massive Atomic Diversity"}, "values": {"lines_allowed_by_symmetry": 21, "strongest_line_cm-1": null, "strongest_line_percent_of_area": null, "strongest_line_efficiency_1e-9_per_cm_per_sr": null, "total_efficiency_1e-9_per_cm_per_sr": null, "lines": [{"frequency_cm-1": 27, "symmetry": "E", "kinetic_energy_and_motion": "Au 64%, Ca 36%"}, {"frequency_cm-1": 47, "symmetry": "T2", "kinetic_energy_and_motion": "Au 61%, Ca 38%"}, {"frequency_cm-1": 72, "symmetry": "T2", "kinetic_energy_and_motion": "Au 65%, Ca 28%"}, {"frequency_cm-1": 73, "symmetry": "A1", "kinetic_energy_and_motion": "Au 92%"}, {"frequency_cm-1": 85, "symmetry": "E", "kinetic_energy_and_motion": "Ca 77%, Au 21%"}, {"frequency_cm-1": 97, "symmetry": "E", "kinetic_energy_and_motion": "Ca 82%"}, {"frequency_cm-1": 109, "symmetry": "T2", "kinetic_energy_and_motion": "Ca 95%"}, {"frequency_cm-1": 118, "symmetry": "T2", "kinetic_energy_and_motion": "Ca 57%, Mg 31%"}, {"frequency_cm-1": 127, "symmetry": "T2", "kinetic_energy_and_motion": "Ca 77%, Mg 22%"}, {"frequency_cm-1": 128, "symmetry": "T2", "kinetic_energy_and_motion": "Ca 99%"}, {"frequency_cm-1": 131, "symmetry": "A1", "kinetic_energy_and_motion": "Ca 98%"}, {"frequency_cm-1": 136, "symmetry": "A1", "kinetic_energy_and_motion": "Ca 96%"}, {"frequency_cm-1": 140, "symmetry": "T2", "kinetic_energy_and_motion": "Ca 92%"}, {"frequency_cm-1": 153, "symmetry": "A1", "kinetic_energy_and_motion": "Ca 98%"}, {"frequency_cm-1": 158, "symmetry": "T2", "kinetic_energy_and_motion": "Ca 67%, Mg 31%"}, {"frequency_cm-1": 161, "symmetry": "E", "kinetic_energy_and_motion": "Mg 94%"}, {"frequency_cm-1": 177, "symmetry": "T2", "kinetic_energy_and_motion": "Ca 93%"}, {"frequency_cm-1": 179, "symmetry": "E", "kinetic_energy_and_motion": "Ca 98%"}, {"frequency_cm-1": 181, "symmetry": "T2", "kinetic_energy_and_motion": "Mg 87%"}, {"frequency_cm-1": 191, "symmetry": "T2", "kinetic_energy_and_motion": "Ca 98%"}, {"frequency_cm-1": 210, "symmetry": "A1", "kinetic_energy_and_motion": "Mg 100%"}], "optical_modes_by_where_symmetry_allows_them": {"Raman": "5A1 + 5E", "Raman and infrared": "11T2", "neither Raman nor infrared": "7T1"}}, "ground_state": {"method": "r²SCAN", "program": "dft", "energy_above_hull_meV_per_atom": 0, "magnetic_order": "none"}, "notes_on_the_results": {"notes": ["In r²SCAN the crystal has no gap, so any laser would be in resonance.", "A separate calculation of its harmonic spectrum, by frozen waves, found no imaginary mode at its own wavevectors."]}, "run_times": {"this_property": ["r²SCAN DFPT Γ-point phonons with their ground state (24 atoms, 5×5×5 k-mesh): 68 min on 16 vCPUs (AMD EPYC)."]}}